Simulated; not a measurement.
{"formula": "CaTe2O5", "space_group": "P2_1/c", "property": "point defect", "of": {"defect": "Cl on O's site", "site": ["O", "4e", 0.4779, 0.6066, 0.0909]}, "method": {"name": "HSE06 supercell at one k-point, with the atoms held where r²SCAN left them after a search in PBEsol, and corrected for its size", "program": "VASP 6.6.1, with our DFT code for the band gap and the permittivities, and pydefect 0.10.1 for the correction"}, "notes": ["VASP then ran HSE06 on three of the defect's structures and on the perfect cell, with the atoms held. Those are the states that were stable in r²SCAN or might become so, and the hybrid hasn't tested any other charge. The valence-band top is the perfect cell's highest level, moved by r²SCAN's step from its k-point to the true top, and the gap of 4.7 eV is HSE06's by our DFT code. These values leave out spin–orbit coupling, which hardly changes the ground state's gap.", "Only the nearest neighbours are listed, so longer bonds may be left out.", "The remaining notes are on the crystal's structure and ground state.", "The gap in r²SCAN is typically 20 to 30% too narrow, by our tests."], "caution": "Some of these results are doubtful; see the notes after them.", "values": {"host_band_gap_eV": 4.72, "stable_charges": [1, 0, -1], "transition_levels": [{"charges": "+1/0", "above_valence_band_eV": 2.66, "below_conduction_band_eV": 2.06}, {"charges": "0/-1", "above_valence_band_eV": 3.01, "below_conduction_band_eV": 1.71}]}, "structure": {"cell": {"a": 9.469, "b": 5.735, "c": 11.093, "beta": 114.76}, "sites": [["Ca", "4e", 0.0221, 0.2012, 0.1396], ["Te", "4e", 0.2612, 0.6809, 0.2215], ["Te", "4e", 0.3492, 0.143, 0.4901], ["O", "4e", 0.1171, 0.6428, 0.5866], ["O", "4e", 0.1391, 0.511, 0.2855], ["O", "4e", 0.2043, 0.522, 0.8453], ["O", "4e", 0.2253, 0.0883, 0.5977], ["O", "4e", 0.4779, 0.6066, 0.0909]], "relaxed_in": "r²SCAN", "starting_structure": "a measured one from the Crystallography Open Database"}, "ground_state": {"method": "r²SCAN", "program": "our DFT code", "energy_above_hull_meV_per_atom": 0, "magnetic_order": "none"}, "notes_on_the_results": {"notes": ["Charges from +1 to −1 were calculated, in a supercell of 64 atoms whose images lie 11.1 Å apart. There, at one mean-value k-point, away from Γ, VASP relaxed 14 defect structures with PBEsol, and then, with r²SCAN, the best at each charge that the defect held. A relaxation stops, often at its first step in the second functional, once it is predicted to gain under 4 meV more in the first or 8 meV in the second, and that gain is counted. One that runs out of steps may have up to 50 meV left. The size correction (after Kumagai and Oba) uses a static permittivity of 8.5 to 19.4 by axis. Of three sites it is on the one that is lowest at a charge of +1, by 0.47 and 0.55 eV in PBEsol. Its other charges were started only there, and on another site its levels may differ. Of the five sites that O has, only three were calculated.", "As the Fermi level rises through the gap, the defect's charge goes from +1 to 0, then −1. (+1/0) lies 2.66 eV above the valence-band top and 2.06 eV below the conduction-band bottom. (0/−1) lies 3.01 eV above the valence-band top and 1.71 eV below the conduction-band bottom.", "Counting from the valence-band top, the study from r²SCAN's energies, in the same gap, has (+1/0) at 2.59 eV; (0/−1) at 3.02 eV.", "At a charge of +1, it has 3 Te at 2.70 to 3.14 Å and 2 O at 3.05 to 3.17 Å, where O had 3 Te at 1.91 to 3.00 Å and 2 O at 2.54 to 2.67 Å (of which 1 Te is now 3.44 Å away), and lies 1.3 Å off the site. At a charge of 0, with one unpaired electron and 63% of the atoms' spin on one Te, it has 4 Te at 2.80 to 3.18 Å and 3 O at 3.25 to 3.40 Å, where O had 3 Te at 1.91 to 3.00 Å and 2 O at 2.54 to 2.67 Å, and lies 1.3 Å off the site. At a charge of −1, it has 5 Te at 2.87 to 3.44 Å and 4 O at 3.32 to 3.42 Å, where O had 3 Te at 1.91 to 3.00 Å and 1 O at 2.67 Å, and lies 1.7 Å off the site.", "HSE06 often makes so wide a gap too narrow, by a few tenths of an eV or, in the widest, by over 2 eV, so levels may lie further from one edge or both than is given, and one just inside the true gap may be missed."], "on_the_method": {"known_error": "Twenty donors' levels were 0.13 eV from measured ones on average, but the eight deeper than 0.1 eV were 0.3 off and the worst 1.2."}}, "run_times": {"this_property": ["Our DFT code, r²SCAN single point (32 atoms, 16 k-points): 23 s on 4 vCPUs (Intel Xeon 6975P-C).", "Our DFT code, HSE06 single point with band energies (32 atoms, 12 k-points, bands at 1 k-point): 3.1 min on 16 vCPUs (AMD EPYC).", "Our DFT code, r²SCAN single point with band energies (32 atoms, 45 k-points, bands at 4 k-points): 37 s on 16 vCPUs (Intel Xeon).", "Our DFT code, r²SCAN DFPT Γ-point phonons, permittivity and Born charges with their ground state (32 atoms, 16 k-points, further k-points of its own for the field's response): 2.4 min on 16 vCPUs (Intel Xeon).", "pydefect, finite-size charge corrections, 15 runs: 2 to 3 s each on 4 vCPUs, summing to 33 s.", "Its runs, timed or not, include those on the perfect crystal, and the semilocal search for the defect's structures."]}}